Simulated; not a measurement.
{"formula": "ScInS3", "space_group": "Cmc2_1", "property": "point defect", "of": {"defect": "interstitial In"}, "method": {"name": "r²SCAN+rVV10 supercell at one k-point, searched from several starting structures in PBEsol, corrected for its size, and set against HSE06's band edges", "program": "VASP 6.6.1, with our DFT code for the band edges and the permittivity, and pydefect 0.10.1 for the correction"}, "notes": ["Charges from +3 to −1 were calculated, in a supercell of 50 atoms whose images lie 10.0 Å apart. There, at one mean-value k-point, away from Γ, VASP relaxed 13 defect structures with PBEsol, and then, with r²SCAN+rVV10, the best at each charge that the defect held. A relaxation stops, often at its first step in the second functional, once it is predicted to gain under 4 meV more in the first or 8 meV in the second, and that gain is counted. One that runs out of steps may have up to 50 meV left. The size correction (after Kumagai and Oba) uses a static permittivity of 7.9 to 15.0 by axis.", "Each charge's spin was chosen at a k-point that splits degenerate levels, and in PBEsol unless another came close there, so a higher one may be the true one. Only its likeliest places were calculated, so a lower one may have been missed. Only the nearest neighbours are listed, so longer bonds may be left out.", "The remaining notes are on the crystal's structure and ground state.", "The gap in r²SCAN+rVV10 is typically 20 to 30% too narrow, by our tests."], "caution": "Some of these results are doubtful; see the notes after them.", "structure": {"cell": {"a": 3.87, "b": 19.009, "c": 6.332}, "sites": [["Sc", "4a", 0, 0.1698, 0], ["In", "4a", 0, 0.3897, 0.0615], ["S", "4a", 0, 0.0602, 0.7466], ["S", "4a", 0, 0.2738, 0.2669], ["S", "4a", 0, 0.3924, 0.682]], "relaxed_in": "r²SCAN+rVV10", "starting_structure": "a calculated one from the Alexandria database"}, "values": {"stable_charges": null, "transition_levels": null, "formation_energy_with_fermi_level_at_valence_band_top_eV": null, "formation_energy_with_fermi_level_in_mid_gap_eV": null}, "ground_state": {"method": "r²SCAN+rVV10", "program": "our DFT code", "energy_above_hull_meV_per_atom": 52, "magnetic_order": "none"}, "notes_on_the_results": {"notes": ["The band edges are HSE06's, by our DFT code, 2.7 eV apart. Aligned by the mean electrostatic potential, HSE06's valence-band top lies 0.35 eV below r²SCAN+rVV10's, and its conduction-band bottom 0.33 eV above r²SCAN+rVV10's, whose gap is 2.00 eV with the supercell's settings. Unless it is said below, a deep level stays put while those edges move, so its depth changes by that edge's shift.", "The defect's levels aren't settled, since at a charge of −1 the whole cell rearranged. Started from the same rearrangement, the perfect supercell gains nothing that matters in PBEsol, so the rearrangement is the defect's own, and reaches too far for this cell.", "The study goes on without counting those runs of the defect, so none of the numbers below is settled. That leaves no calculated state at a charge of −1, though one there may be stable. It may lie far lower, so any formation energy below may be far too high, and any charge beyond those that were calculated is a guess. As the Fermi level rises through the gap, the defect's charge goes from +3 to +1, then 0. (+3/+1) lies 1.57 eV above the valence-band top and 1.10 eV below the conduction-band bottom. It takes more than one electron at once, but there the charge +2 lies 0.04 eV higher, so near that a negative U isn't shown. (+1/0) lies 1.90 eV above the valence-band top and 0.77 eV below the conduction-band bottom. But one of the defect's orbitals is on the border between those that move with their band edge and those that don't, which leaves its donor level (between 0.44 and 0.77 eV below the conduction-band bottom) unsettled.", "At a charge of +3, it has 6 S at 2.54 to 2.70 Å, and 2 In atoms have moved 1.7 to 1.8 Å away from it. At a charge of +1, it has 6 S at 2.68 to 2.79 Å and 1 In at 3.22 Å, and one In atom has moved 1.1 Å away from it. At a charge of 0, with one unpaired electron and 32% of the atoms' spin on one In, it has 6 S at 2.67 to 2.84 Å, and one In atom has moved 1.3 Å away from it.", "Formation energy, not settled: 1.12 eV with the Fermi level in mid-gap (−2.89 eV at the valence-band top and 2.16 eV at the conduction-band bottom), under the conditions of growth that favour the defect most, with a chemical potential, counted from the element at 0 K, of −0.38 eV for In, in equilibrium with solid In₂S₃ from the Materials Project and solid InS from the Materials Project. Under the conditions that favour it least, it costs 1.56 eV more. Where the energy is below zero, the defect would form until it had moved the Fermi level. These energies put the crystal 52 meV per atom above its competing phases of other formulas, so it is taken as level with them, which narrows the chemical potentials' range or fixes them.", "At a charge of +1 the defect can capture a hole from the valence-band top, which frees 1.54 eV. Its luminescence isn't settled, since its levels aren't, so these numbers are only for information. The atoms then move, by 2.6 amu^½ Å in mass-weighted distance, and give 0.29 eV to phonons, so the emission peaks at 1.25 eV. Of that relaxation, 0.13 eV is the correction for the cell's size, mostly for the ions' polarisation beyond it. The motion and its forces are only those within the cell. By the forces that set off that motion, the phonons' mean energy is 29 meV, and so the Huang–Rhys factor is 9.9. That makes the band 0.22 eV wide at half its height in the cold, and 0.30 eV at 300 K. The two states' parabolas cross 1.3 eV up, which is the classical barrier to capture without light. Any error in HSE06's gap passes into these energies. This capture is at the level (+2/+1), 1.54 eV above the valence-band top and 1.14 eV below the conduction-band bottom. That isn't among the levels above, since the state at a charge of +2 misses being stable by 0.04 eV where it comes nearest. In that state, with one unpaired electron and 32% of the atoms' spin on one In, it has 6 S at 2.62 to 2.75 Å, and one In atom has moved 1.1 Å away from it.", "At a charge of −1 at least one starting structure didn't settle, or rearranged the whole cell, and is left out.", "These further numbers aren't settled. A state at a charge of −1 isn't counted, since the whole cell rearranged. If it is counted, then by r²SCAN+rVV10's own states, at +3, +2, +1, 0 and −1, (0/−1) lies 0.68 eV below the conduction-band bottom."], "on_the_method": {"known_error": "This sort of defect wasn't checked systematically, but donors' levels deeper than 0.1 eV were 0.4 eV from measured ones on average, and anion vacancies' 0.6 eV; formation energies were 0.5 eV off for Schottky and Frenkel pairs, nearly all in halides, and a like calculation of neutral oxygen vacancies was 0.8 eV off."}}, "run_times": {"this_property": ["Our DFT code, r²SCAN single point, 2 runs (10 atoms): 6 s (36 k-points) and 12 s (200 k-points) on 4 vCPUs (AMD EPYC).", "Our DFT code, r²SCAN single point with band energies, 2 runs (10 atoms, 36 k-points): 6 s (bands at 14 k-points) and 23 s (bands at 62 k-points) on 4 vCPUs (AMD EPYC).", "Our DFT code, HSE06 single point with band energies (10 atoms, 36 k-points, bands at 1 k-point): 43 s on 16 vCPUs (AMD EPYC).", "Our DFT code, r²SCAN single point with band energies (10 atoms, 135 k-points, bands at 4 k-points): 14 s on 4 vCPUs (AMD EPYC).", "Our DFT code, r²SCAN DFPT Γ-point phonons, permittivity and Born charges with their ground state (10 atoms, 60 k-points, further k-points of its own for the field's response): 54 s on 16 vCPUs (AMD EPYC).", "pydefect, finite-size charge corrections, 21 runs: 2 to 4 s each on 4 vCPUs (AMD EPYC), summing to 57 s.", "Its runs, timed or not, include those on the perfect crystal, and any on an element, but not those behind its hull of competing phases."]}}